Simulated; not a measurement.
{"formula": "Sb2Te2Se", "space_group": "R-3m", "property": "relaxed structure and ground state", "method": {"name": "BLYP", "program": "dft", "in_general": "The crystal is relaxed with density functional theory in a plane-wave PAW code, using BLYP, a GGA functional, with spin. DFT starts from a learned potential's guess (PET-MAD or PET-OMat) where that lies near the starting structure, and from the starting structure too where the guess goes far. A few collinear magnetic orders are tried wherever a moment survives, and the relaxation keeps the starting symmetry unless such an order lowers it. All this is at 0 K, for perfectly ordered crystals, without zero-point energy, spin–orbit coupling, a Hubbard U or long-range dispersion forces.", "caveats": ["Spin–orbit coupling, which is left out, may narrow this gap. In our tests on 257 tellurides, pooled over methods from PBE and r²SCAN to hybrids and G₀W₀, it took 0.2 eV off the gap in the median, and up to 0.6."]}, "caution": "Some of these results are doubtful; see the notes after them.", "structure": {"cell": {"a": 4.359, "c": 49.791}, "sites": [["Sb", "6c", 0, 0, 0.3708], ["Te", "6c", 0, 0, 0.261], ["Se", "3a", 0, 0, 0]], "relaxed_in": "BLYP", "starting_structure": "a measured one from the Crystallography Open Database", "before_relaxation": {"space_group": "R-3m", "cell": {"a": 4.188, "c": 29.937}, "sites": [["Sb", "6c", 0, 0, 0.3942], ["Te", "6c", 0, 0, 0.2146], ["Se", "3a", 0, 0, 0]]}}, "values": {"volume_Å3_per_atom": 54.62, "density_g_per_cm3": 3.51, "formation_energy_eV_per_atom": -0.153, "band_gap_eV": 0.61, "least_direct_gap_eV": 0.95, "magnetic_order": "none"}, "measured": ["The calculation began from the structure of COD 9007591 (Anderson and Krause, Acta Crystallographica B, 1974, doi:10.1107/S0567740874004729)."], "notes_on_the_results": {"notes": ["Relaxed Sb₂Te₂Se: space group R-3m, 5 atoms in the primitive cell, 54.62 Å³ per atom, 3.51 g/cm³", "Neighbours: Sb has 3 Te at 3.06 Å and 3 Se at 3.13 Å [SbTe₃Se₃ octahedron]. Te has 3 Sb at 3.06 Å. Se has 6 Sb at 3.13 Å.", "The strongest bonds, judged by their lengths, form layers.", "DFT ends in this structure both from the starting structure and from a learned potential's guess.", "Formation energy: −0.153 eV per atom, from rhombohedral Sb (space group R-3m), trigonal Te (space group P3_121) and trigonal Se (space group P3_121).", "Magnetism: no moments survive from a start with parallel spins.", "Band gap (BLYP): 0.61 eV, indirect, from a point near k = (0.07, 0.2, 1.1) to Γ. The least direct gap is 0.95 eV, at a point near k = (0.03, 0, 0.11). Spin–orbit coupling, which is left out, may narrow this gap. In our tests on 257 tellurides, pooled over methods from PBE and r²SCAN to hybrids and G₀W₀, it took 0.2 eV off the gap in the median, and up to 0.6. Here k is in the reciprocal axes of the conventional cell."], "on_the_method": {"caveats": ["Its layers, chains or molecules are all but unbound in this functional, so its volume probably depends on where the relaxation stopped."]}}, "run_times": {"this_calculation": ["BLYP single point, 2 runs (5 atoms, spin-polarised): 6 s (64 k-points) and 6 s (100 k-points) on 4 vCPUs (AMD EPYC).", "BLYP relaxation, 8 runs (5 atoms): from 7 s (49 k-points, 2 steps) to 32 s (121 k-points, 28 steps) on 4 vCPUs (AMD EPYC), summing to 1.9 min.", "BLYP single point with band energies, 5 runs (5 atoms, 100 k-points): from 5 s (bands at 15 k-points) to 12 s (bands at 60 k-points) on 4 vCPUs (AMD EPYC), summing to 37 s.", "Together these used 11 vCPU-minutes."]}}